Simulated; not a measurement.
{"formula": "(H3O)2SiF6·2H2O", "space_group": "P2_1/c", "property": "Bader charges", "method": {"name": "r²SCAN+rVV10, with Bader's analysis of the density", "program": "our DFT code", "known_error": "In our tests on over 100 crystals, our DFT code's and VASP's mean charges of an element differed by 0.01 e in the median, and by about 0.3 e at most, in perchlorates, where our DFT code's match a calculation with all the electrons."}, "notes": ["A Bader charge is not an oxidation state: in a salt it's usually smaller, and in an alloy it also counts how the atoms share the space.", "Our own script averages the atoms' charges, and gives any maximum of the density on a bond between two like atoms of a non-metal or metalloid to those atoms.", "The remaining notes are on the crystal's structure and ground state.", "In a crystal of molecules, the gap in r²SCAN+rVV10 was typically 35 to 45% narrower than by G₀W₀ in our tests."], "values": {"mean_charges_e": {"H": 0.67, "Si": 3.41, "O": -1.23, "F": -0.86}, "mean_basin_volumes_Å3": {"H": 1.5, "Si": 2.3, "O": 18.5, "F": 14.0}}, "structure": {"cell": {"a": 5.916, "b": 9.765, "c": 6.307, "beta": 105.56}, "sites": [["H", "4e", 0.1715, 0.1142, 0.6519], ["H", "4e", 0.2147, 0.1234, 0.4131], ["H", "4e", 0.2587, 0.7344, 0.7595], ["H", "4e", 0.4054, 0.6367, 0.3581], ["H", "4e", 0.4269, 0.1929, 0.6352], ["Si", "2a", 0, 0, 0], ["O", "4e", 0.2939, 0.1117, 0.5717], ["O", "4e", 0.4078, 0.7193, 0.2713], ["F", "4e", 0.0388, 0.6031, 0.7262], ["F", "4e", 0.057, 0.1396, 0.1662], ["F", "4e", 0.2855, 0.5134, 0.5146]], "relaxed_in": "r²SCAN+rVV10", "starting_structure": "a calculated one from the Materials Project"}, "ground_state": {"method": "r²SCAN+rVV10", "program": "our DFT code", "energy_above_hull_meV_per_atom": 0, "magnetic_order": "none"}, "run_times": {"this_property": ["Our DFT code, r²SCAN+rVV10 single point with Bader charges (42 atoms, 120 k-points): 20 s on 16 vCPUs (AMD EPYC)."]}}